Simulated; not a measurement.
{"film": "amorphous Ga–Zn oxide (Ga:Zn = 1:5)", "defect": "two H in an oxygen vacancy", "method": "Plane-wave PAW DFT in VASP 6.6.1, with the potentials In_d, Ga_d_GW, Zn, O and H, at 450 eV, in a periodic amorphous cell of about 72 metal atoms, made self-consistent at the one k-point (¼, ¼, ¼). Each run begins with a rough one in PBEsol, which in a charged cell gives a BRMIX warning, as it starts from neutral atoms. Every run is a single point at a structure that r²SCAN relaxed in our DFT code, in a cell that a learned potential had quenched. A defect's structure is a minimum from a search about one site. It needn't be the lowest there, nor its charge the stable one. The cell has one defect for about 100 O, and a uniform background cancels any charge. Its O are matched to the perfect film's by the least movement, which also names any vacant site, and a distance from the defect is from the nearest of that site and its H. r²SCAN and LAK are meta-GGAs, and HSE06 is a screened hybrid. A quadrupole coupling, as NMR sees it, is C_Q = eQV_zz/h, where V_zz is the largest principal value in size of the electric field gradient at the nucleus, with the atoms at rest and no spin. η is that tensor's asymmetry, from 0 to 1, and near 1 the sign of C_Q means little. Q is 2.85783 for ²H, −25.58 for ¹⁷O, 772 for ¹¹⁵In, 107 for ⁷¹Ga and 122 for ⁶⁷Zn, in mb (Pyykkö, Mol. Phys. 116, 1328, 2018), the last good to 8%. The cores are frozen, so their polarisation is left out. The atoms described are any H, any hydroxyl's O, the nearest metal to any H on metal and, where electrons are trapped, the nearby metal or pair of metals whose spheres gain most s electrons in r²SCAN. Beside an H, those must also match the metals that hold the electrons in our DFT code. If that leaves no O or no metal, the most changed one is added, which is that within 4 Å whose 1s level the defect moves most, up or down. In, Ga and Zn count as bonded to O within 2.65, 2.35 and 2.5 Å, and to H within 2.45, 2.2 and 2.25, and H to O within 1.3.", "film's_making": "The film is modelled by 7 cubic, periodic and stoichiometric cells of 150 atoms, with no surface and no hydrogen of their own. A learned potential cooled each from a melt, at 30 K/ps from 1,900 to 700 K, at no pressure. Most compositions were cooled more slowly, but those like this one then tend to crystallise. 1 more of this film's cells was dropped for beginning to crystallise. r²SCAN relaxed the cells to zero pressure, though a cube keeps a shear stress of about 1 GPa, and aged them: it put a vacancy (neutral, and +2) or a proton at each O, or a hydride beside each metal atom, relaxed, undid that and relaxed again, and kept any form that was over 0.04 eV lower with no O–O or metal–metal bond. A wider search can still find lower ones. A sputtered or ALD film isn't made so, and its structure may differ.", "known_errors": "Against PySCF's r²SCAN with all electrons in 11 small molecules, the gradients at In, Ga and Zn were on average 10 to 12% too small with the usual potentials, and 2 to 4% with semicore ones, which free the next s and p shells. With either they were about 4% too small at O, and 3% too large at H. In four cells of amorphous InGaZnO₄, semicore potentials raised In's by 10%, Ga's by 9% and Zn's by 4%. No value here is corrected for that. In five defects' cells with the usual potentials, a cutoff of 600 eV or four k-points moved an element's in r²SCAN by under 1% on average. No larger cell was tried, and no second code has repeated a film.", "lab_check": "Against seven measured couplings of Zn, Ga and O in crystalline oxides and hydroxides, r²SCAN's median miss was 20%, which misses our bar of 15%, LAK's 20% and HSE06's 18%. r²SCAN's were 20 to 26% too small at three Ga, 43% at the one Zn, and up to 17% too large at three O. With semicore potentials, which we tried afterwards, its median miss was 18%. We found none at In or H, or in a film.", "series": "Quadrupole couplings: pairs of H in oxygen vacancies in amorphous Ga–Zn oxide (Ga:Zn = 1:5)", "cell": {"name": "cell 4, site 130", "atoms_with_no_defect": "Ga12 Zn60 O78", "side_Å": 12.46, "film's_density_g/cm³": 5.27}, "charge": "+2", "hydrogen_is": "one H on metal and a hydroxyl", "metals_about_the_vacant_site_in_the_perfect_film": "GaZn3", "atoms_within_4_Å_of_the_defect_or_described_below,_by_their_numbers_in_this_cell,_xyz_in_Å": "the vacant site: 0.72 0.10 0.33; H 149: 0.00 0.00 0.00; H 150: 0.73 1.58 2.34; O 82: 0.17 2.35 2.51; Ga 6: -0.27 -1.23 1.01; Zn 18: 1.08 -0.31 -1.49; O 81: 1.31 -1.53 1.89; Zn 70: 0.22 3.27 0.61; Zn 41: 1.29 3.70 3.52; Zn 52: 3.05 -0.77 0.79; O 106: 2.99 0.35 -0.86; Zn 66: -1.44 1.76 3.73; O 131: 0.38 -1.95 -1.98; O 134: -1.48 2.50 0.18; O 114: -1.52 -0.99 2.36; O 119: -1.17 -2.73 0.46; O 109: 2.04 3.10 0.08; O 100: 1.14 1.35 -2.46; Zn 65: 1.06 1.02 5.37; O 80: -0.73 0.38 4.88; O 74: 3.40 -0.12 2.56; Ga 8: 2.46 2.16 -1.41; O 101: 1.44 2.88 5.19; Ga 11: 2.27 -1.28 3.55; Zn 17: -3.02 -0.02 1.76; O 87: 2.88 -2.66 -0.07; O 128: 2.49 4.81 2.59; O 136: -3.08 1.61 2.72; O 89: 2.42 -0.37 5.24; Zn 36: -2.78 3.16 1.45; O 133: -1.80 3.25 4.92", "nuclei": [{"nucleus": "²H of atom 149", "is": "an H on metal", "neighbours_(and_how_many_O_each_metal_has)": "Ga at 1.61 Å (3 O), Zn at 1.86 Å (3 O); nearest O at 2.76 and 2.81 Å", "C_Q_MHz": {"r²SCAN": 0.066, "LAK": 0.069, "HSE06": 0.068}, "η": {"r²SCAN": 0.27, "LAK": 0.27, "HSE06": 0.28}}, {"nucleus": "²H of atom 150", "is": "a hydroxyl's H", "neighbours_(and_how_many_O_each_metal_has)": "nearest O at 0.968 and 3.02 Å; its O has Zn at 2.02 Å (4 O), Zn at 2.10 Å (4 O), Zn at 2.10 Å (4 O)", "C_Q_MHz": {"r²SCAN": 0.301, "LAK": 0.302, "HSE06": 0.302}, "η": {"r²SCAN": 0.02, "LAK": 0.02, "HSE06": 0.02}}, {"nucleus": "¹⁷O of atom 82", "is": "a hydroxyl's O", "neighbours_(and_how_many_O_each_metal_has)": "Zn at 2.02 Å (4 O), Zn at 2.10 Å (4 O), Zn at 2.10 Å (4 O); H at 0.968 Å", "from_the_defect_Å": 0.97, "in_the_perfect_film": "Zn at 1.95 Å (4 O), Zn at 1.96 Å (4 O), Zn at 2.01 Å (4 O), Zn at 2.08 Å (4 O)", "moved_from_there_Å": 0.49, "in_the_perfect_film_in_r²SCAN": {"C_Q_MHz": -1.54, "η": 0.7}, "C_Q_MHz": {"r²SCAN": -6.77, "LAK": -7.08, "HSE06": -6.8}, "η": {"r²SCAN": 0.4, "LAK": 0.37, "HSE06": 0.4}}, {"nucleus": "⁷¹Ga of atom 6", "is": "the nearest metal to an H on metal", "neighbours": "O at 1.83, 1.83 and 1.85 Å; H at 1.61 Å; nearest metal Zn at 2.89 Å", "from_the_defect_Å": 1.61, "in_the_perfect_film": "O at 1.83, 1.84, 1.85 and 1.86 Å; nearest metal Zn at 2.84 Å", "moved_from_there_Å": 0.24, "in_the_perfect_film_in_r²SCAN": {"C_Q_MHz": -16.8, "η": 0.68}, "C_Q_MHz": {"r²SCAN": 13.5, "LAK": 13.5, "HSE06": 13.9}, "η": {"r²SCAN": 0.88, "LAK": 0.89, "HSE06": 0.9}}], "other_atoms_within_4_Å": {"columns": "the atom (and its neighbours), its distance from the defect in Å, C_Q in MHz in the perfect film in r²SCAN, the same here in r²SCAN, LAK and HSE06, and η here in r²SCAN", "rows": ["Zn 18 (3 O and 1 H, was 4 O) 1.86 47.1 -35.4 -35.6 -37.2 0.36", "O 81 (Ga2Zn2, was Ga2Zn) 2.33 -4.66 -3.78 -3.58 -3.96 0.51", "Zn 70 (4 O) 2.46 12.5 -27.5 -27.8 -28.8 0.57", "Zn 41 (4 O) 2.48 -21.9 -26.4 -26.6 -27.6 0.22", "Zn 52 (4 O) 2.52 -20.6 27.9 28.5 28.3 0.82", "O 106 (GaZn3) 2.58 4.00 3.34 3.04 3.49 0.54", "Zn 66 (4 O) 2.58 -11.8 17.0 17.3 17.6 0.68", "O 131 (Zn3) 2.81 3.21 3.31 3.13 3.39 0.32", "O 134 (GaZn2) 2.91 4.09 3.60 3.38 3.66 0.35", "O 114 (GaZn3) 2.97 3.90 3.80 3.63 3.91 0.24", "O 119 (Ga2Zn) 3.00 5.03 4.93 4.52 5.18 0.53", "O 109 (GaZn2) 3.02 5.66 5.50 5.10 5.68 0.20", "O 100 (Ga2Zn) 3.03 4.83 4.47 4.17 4.60 0.71", "Zn 65 (4 O) 3.10 22.3 34.8 35.6 35.2 0.33", "O 80 (Zn4) 3.16 -1.85 1.94 1.90 1.99 0.73", "O 74 (GaZn2) 3.17 4.31 3.82 3.49 3.95 0.14", "Ga 8 (4 O) 3.20 18.2 26.0 25.8 26.9 0.30", "O 101 (Zn4) 3.21 1.59 -0.97 -0.92 -0.99 0.54", "Ga 11 (5 O, was 4 O) 3.47 9.6 9.2 9.3 9.6 0.47", "Zn 17 (3 O) 3.50 57.6 57.9 58.8 58.3 0.17", "O 87 (Zn4) 3.53 -1.56 2.22 2.14 2.29 0.28", "O 128 (Zn4) 3.69 2.34 2.44 2.27 2.53 0.27", "O 136 (Zn4) 3.83 1.99 1.85 1.70 1.92 0.58", "O 89 (Ga2Zn2) 3.88 -2.50 2.04 1.97 2.06 0.61", "Zn 36 (4 O) 3.96 23.9 22.1 22.4 22.3 0.70", "O 133 (Zn4) 3.98 -0.64 0.63 0.63 -0.64 0.98"]}, "run_times": ["r²SCAN ground state, with core levels and field gradients, in VASP, 2 runs (150 to 151 atoms): 278 to 489 s each on 16 vCPUs (AMD EPYC).", "LAK ground state, with core levels and field gradients, in VASP (151 atoms): 427 s on 16 vCPUs (AMD EPYC).", "HSE06 ground state, with core levels and field gradients, in VASP (151 atoms): 2,658 s on 16 vCPUs (AMD EPYC)."]}